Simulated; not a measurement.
{"formula": "Pd4Se", "space_group": "P-42_1c", "property": "plasma frequency and Fermi velocity", "method": {"name": "r²SCAN", "program": "The DFT code and BoltzTraP2 26.3.1", "known_error": "In our tests on 28 metals, its plasma frequencies missed the measured ones by 13% in the median and were mostly too high, most of all in the magnets Fe and FeSn, at 1.7 and 2.6 times the measured."}, "notes": ["BoltzTraP2 interpolated the bands from 840 irreducible k-points. The sums over the Fermi surface are at 300 K, without spin–orbit coupling. The plasma frequency is Drude's, unscreened. All electrons are taken to have one mean free path λ, which isn't calculated. Correlations that make electrons heavier are left out."], "structure": {"cell": {"a": 5.273, "c": 5.689}, "sites": [["Pd", "8e", 0.1296, 0.2681, 0.3441], ["Se", "2a", 0, 0, 0]], "relaxed_in": "r²SCAN", "starting_structure": "a calculated one from the Materials Project"}, "values": {"plasma_frequency_eV": 2.6, "rms_fermi_velocity_1e5_m_per_s": 3.05, "resistivity_times_mean_free_path_1e-16_ohm_m2": 23.4, "lowest_plasma_frequency_eV": 2.29, "highest_plasma_frequency_eV": 2.75, "resistivity_times_mean_free_path_along_best_axis_1e-16_ohm_m2": 20.6, "resistivity_times_mean_free_path_along_worst_axis_1e-16_ohm_m2": 32.6}, "ground_state": {"method": "r²SCAN", "program": "dft", "energy_above_hull_meV_per_atom": 0, "magnetic_order": "none"}, "notes_on_the_results": {"notes": ["The plasma frequency is 2.75 eV in the ab plane and 2.29 along c, with a root mean square of 2.60.", "The resistivity times λ is 20.6 × 10⁻¹⁶ Ω m² in the ab plane and 32.6 along c, with a harmonic mean of 23.4."]}, "run_times": {"this_property": ["r²SCAN single point with band energies (10 atoms, 288 k-points, bands at 60 k-points): 42 s on 4 vCPUs (Intel Xeon).", "r²SCAN single point with band energies, 6 runs (10 atoms, 288 k-points): from 21 s (bands at 324 k-points) to 52 s (bands at 840 k-points) on 16 vCPUs, summing to 3.5 min.", "BoltzTraP2, band interpolation and Boltzmann transport, 4 runs (10 atoms, 5 bands): from 2 s (60 irreducible k-points) to 8 s (840 irreducible k-points) on 4 vCPUs (Intel Xeon), summing to 17 s.", "Together these used 60 vCPU-minutes."]}}